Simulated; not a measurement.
{"formula": "NbRhZn", "space_group": "P-62m", "property": "plasma frequency and Fermi velocity", "method": {"name": "r²SCAN", "program": "The DFT code and BoltzTraP2 26.3.1", "known_error": "In our tests on 28 metals, its plasma frequencies missed the measured ones by 13% in the median and were mostly too high, most of all in the magnets Fe and FeSn, at 1.7 and 2.6 times the measured."}, "notes": ["BoltzTraP2 interpolated the bands from 144 irreducible k-points. The sums over the Fermi surface are at 300 K, without spin–orbit coupling. The plasma frequency is Drude's, unscreened. All electrons are taken to have one mean free path λ, which isn't calculated. Correlations that make electrons heavier are left out."], "values": {"plasma_frequency_eV": 3.77, "rms_fermi_velocity_1e5_m_per_s": 3.14, "resistivity_times_mean_free_path_1e-16_ohm_m2": 11.9, "lowest_plasma_frequency_eV": 3.09, "highest_plasma_frequency_eV": 4.85, "resistivity_times_mean_free_path_along_best_axis_1e-16_ohm_m2": 7.3, "resistivity_times_mean_free_path_along_worst_axis_1e-16_ohm_m2": 17.3}, "structure": {"cell": {"a": 7.403, "c": 2.846}, "sites": [["Nb", "3f", 0.3659, 0, 0], ["Rh", "1a", 0, 0, 0], ["Rh", "2d", "1/3", "2/3", 0.5], ["Zn", "3g", 0.7033, 0, 0.5]], "relaxed_in": "r²SCAN", "starting_structure": "a calculated one from the Alexandria database"}, "ground_state": {"method": "r²SCAN", "program": "dft", "energy_above_hull_meV_per_atom": 45, "magnetic_order": "none"}, "notes_on_the_results": {"notes": ["The plasma frequency is 3.09 eV in the ab plane and 4.85 along c, with a root mean square of 3.77. On their own k-mesh, these sums have 0.83 states per eV and atom at the Fermi level.", "The resistivity times λ is 17.3 × 10⁻¹⁶ Ω m² in the ab plane and 7.30 along c, with a harmonic mean of 11.9."]}, "run_times": {"this_property": ["r²SCAN single point with band energies, 2 runs (9 atoms, 378 k-points): 28 s (bands at 72 k-points) and 37 s (bands at 144 k-points) on 4 vCPUs (AMD EPYC).", "r²SCAN single point with band energies (9 atoms, 378 k-points, bands at 320 k-points): 18 s on 16 vCPUs (AMD EPYC).", "BoltzTraP2, band interpolation and Boltzmann transport, 2 runs (9 atoms, 9 bands): 5 s (72 irreducible k-points) and 6 s (144 irreducible k-points) on 4 vCPUs (AMD EPYC).", "Together these used 9.9 vCPU-minutes."]}}